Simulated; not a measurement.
{"formula": "CuRhSnS4", "space_group": "Imma", "property": "band gap under pressure", "method": {"name": "r²SCAN, from cells of slightly less and more volume with the shape and atoms relaxed, at 0 K", "program": "dft", "known_error": "In our tests of r²SCAN on nine mostly stiff crystals without moments, the gap's dE/d ln V was on average 1.0 eV from the measured one and its dE/dP 7 meV per GPa, though a soft crystal's error per GPa can be many times that."}, "notes": ["The slopes leave out spin–orbit coupling, which can change them.", "The remaining notes are on the crystal's structure and ground state.", "r²SCAN puts Cu's and Ag's filled d levels too high, so such a compound's gap is typically 0.6 to 1.1 eV too narrow, and can close."], "caution": "Some of these results are doubtful; see the notes after them.", "structure": {"cell": {"a": 7.175, "b": 7.209, "c": 10.108}, "sites": [["Cu", "4e", 0, 0.25, 0.6304], ["Rh", "4c", 0.25, 0.25, 0.25], ["Sn", "4a", 0, 0, 0], ["S", "8h", 0, 0.0265, 0.2498], ["S", "8i", 0.2487, 0.25, 0.4864]], "relaxed_in": "r²SCAN", "starting_structure": "a calculated one from the Alexandria database"}, "values": {"gap_slope_with_pressure_meV_per_GPa": 4.5, "gap_slope_with_log_volume_eV": -0.44, "least_direct_gap_slope_with_log_volume_eV": -1.39, "hydrostatic_bulk_modulus_GPa": 95.9}, "ground_state": {"method": "r²SCAN", "program": "dft", "energy_above_hull_meV_per_atom": 0, "band_gap_eV": 0.85, "band_gap_with_spin_orbit_eV": 0.85, "magnetic_order": "none"}, "notes_on_the_results": {"notes": ["With 2% less and more volume (steps of 0.02 in ln V), and the shape and atoms relaxed, the pressure changes by +2.02 and −1.82 GPa, which is a bulk modulus of 95.9 GPa. Each 1% of volume changes a by 0.32%, b by 0.35% and c by 0.33%.", "The r²SCAN gap changes by +9 meV when squeezed and by −9 meV when stretched, so dE/d ln V is −0.44 eV and dE/dP is 4.5 meV per GPa.", "The least direct gap changes by +28 meV when squeezed and by −28 meV when stretched, so its dE/d ln V is −1.39 eV and its dE/dP is 14.5 meV per GPa.", "A slope of under 1 eV in the volume is within the method's error, so even its sign is unsure."]}, "run_times": {"this_property": ["r²SCAN relaxation in a fixed cell, 6 runs (14 atoms, 144 k-points): from 11 s (2 steps) to 24 s (4 steps) on 16 vCPUs (AMD EPYC), summing to 1.8 min.", "r²SCAN single point with band energies, 3 runs (14 atoms, 108 k-points, bands at 21 k-points): 17 to 20 s each on 4 vCPUs (AMD EPYC), summing to 55 s.", "Together these used 32 vCPU-minutes."]}}